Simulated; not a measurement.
{"material": "amorphous SiO₂/largely crystalline HfO₂ with an oxide layer of 50% B and 50% Mg", "family": "dipole layers between amorphous silica and largely crystalline hafnia", "design": {"dopant": "Mg", "codopant": "B", "share": 50}, "added_cations_1e14_per_cm2": {"B": 3.63, "Mg": 3.63}, "method": "Learned potentials made this structure. NEP89 quenched the two films, and PET-MAD relaxed them, and then, with every mass set to 25 u, melted the middle of the stack at 5000 K, held it at 3200 K for 4.5 ps, cooled it to 1400 K in 9 ps and then to 100 K, and relaxed it. r²SCAN at 500 eV (PAW, Γ point, dipole correction) then relaxed it for up to 12 steps, towards 0.12 eV/Å. Atoms tagged 0 stayed where the potentials put them, and those tagged 2 moved as one body. The undoped stacks' and crystalline oxides' values were calculated beforehand in the DFT code, with the same PAW files. A threshold shift is the vacuum step of a blank, which is the same stack with a layer of HfO₂, less this stack's.", "check_against_measurements": "This method missed its check: for six elements, differences between mean shifts were 0.32 V off, where 0.25 was allowed and predicting no change gives 0.44. That supports a large change's direction, and not its size. The other quantities are unchecked.", "limits": "There is no silicon channel, gate metal or fixed charge, and the layer was put at the interface by hand. The potentials have no explicit long-range electrostatics. PET-MAD's energies favour large dipoles more than r²SCAN's do, so it probably exaggerates differences between layers. The slab's free faces can set its gap. The melt's height is fixed by an assumed volume for each oxide, which the added thickness mostly repeats.", "note": "This is one small glass. Its step scatters from glass to glass by 0.6 to 1.2 V, depending on the layer, so only the mean of many is a prediction. A state's shares are as the DFT code divides it among the atoms, and another division would give other shares.", "zero_of_the_shifts": "The blank only adds HfO₂ to HfO₂, which should shift nothing, yet its vacuum step lies 0.26 ± 0.05 V from that of the stack with no layer, for an unknown cause. So the zero of these shifts is unsure by about that much, and those from the blank were mostly more negative than the measured ones. This layer's mean shift is negative from the blank and positive from the stack with no layer, so the calculation doesn't show which way it moves a threshold.", "threshold_shift_of_all_cells_V": {"mean": -0.23, "standard_error": 0.079, "cells": 127, "mean_from_the_stack_with_no_layer": 0.039}, "r2SCAN": {"vacuum_step_hafnia_less_silica_eV": -2.98, "slab_gap_eV": 2.489, "highest_filled_state_shares": {"O": 0.94, "Si": 0.03, "Hf": 0.0, "Mg": 0.01, "B": 0.01}, "lowest_empty_state_shares": {"O": 0.47, "Si": 0.0, "Hf": 0.53, "Mg": 0.0, "B": 0.0}, "threshold_shift_V": 1.305, "largest_force_left_eV_per_angstrom": 0.05, "dopants": {"B": {"effective_coordination_number": 2.89, "oxygen_bond_angstrom": 1.365, "share_of_its_oxygens_on_Si": 0.42, "share_of_its_oxygens_on_Hf": 0.42}, "Mg": {"effective_coordination_number": 4.02, "oxygen_bond_angstrom": 2.017, "share_of_its_oxygens_on_Si": 0.36, "share_of_its_oxygens_on_Hf": 0.57}}, "Si_O_Si_bridges": 43, "oxygens_on_one_Si": 10, "O_O_bonds": 0}, "structure_from_the_learned_potentials": {"cell_angstrom": [10.5, 10.5, 29.0], "elements": "O O O Si O O O Si Si Si O O O O Si O O O O O O O O O O Si Si O O O Si Si O Si O O Si O O O Si Si Si O Si O O Si O O O O O O O O Si O Si O O Si Si O Si O Si Si O Si O O O Hf O O Hf O O Hf O O O Hf O O Hf Hf Hf O O Hf Hf O O O Hf Hf O O O O O O O Hf O Hf Hf Hf O O O O O O O Hf O O Hf O O Hf O Hf O O O Hf Hf O Hf O O O O O O O O Hf Hf O O O O O Mg B O O O B B Mg Mg B O O O Mg", "tags": "100111011010110110000010100110101110001000001010011100100010110000110111221221111112122221112211212222122111121212221111221121111111212112222121111111111111111111", "positions_angstrom": [[8.264, 10.278, 12.373], [8.244, 7.063, 5.457], [1.873, 1.411, 7.277], [9.578, 1.526, 14.852], [3.839, 7.86, 11.73], [2.172, 6.395, 10.539], [1.326, 9.439, 7.546], [7.511, 6.358, 11.103], [9.847, 2.701, 9.897], [7.905, 9.722, 8.753], [4.588, 2.275, 13.146], [9.821, 8.393, 6.736], [8.217, 7.797, 11.347], [1.825, 3.163, 13.192], [4.308, 3.884, 6.666], [2.416, 1.053, 11.764], [5.384, 3.588, 10.867], [9.495, 9.501, 9.082], [7.973, 9.884, 5.542], [5.726, 4.216, 5.942], [7.394, 2.097, 5.81], [3.8, 10.243, 7.771], [0.103, 0.113, 11.253], [7.485, 3.846, 7.859], [7.442, 5.964, 9.552], [7.238, 3.66, 6.246], [0.405, 1.994, 7.026], [0.591, 2.762, 10.882], [8.312, 5.224, 11.921], [1.698, 5.361, 8.013], [5.208, 7.584, 12.462], [2.68, 9.256, 8.394], [2.923, 3.62, 10.73], [1.653, 10.178, 11.293], [8.748, 1.817, 10.725], [7.784, 0.582, 7.872], [1.443, 4.853, 6.482], [3.001, 4.612, 5.972], [4.487, 4.897, 13.199], [8.394, 4.509, 5.468], [8.338, 4.94, 8.717], [3.43, 1.327, 7.666], [1.965, 6.646, 8.952], [0.536, 7.417, 9.009], [7.407, 9.194, 11.575], [4.382, 4.26, 8.27], [9.337, 4.206, 9.711], [0.031, 8.687, 8.138], [7.431, 8.528, 7.714], [2.323, 9.788, 9.871], [6.105, 8.926, 12.475], [6.009, 6.448, 11.634], [0.649, 3.451, 6.389], [0.347, 5.81, 5.679], [7.033, 9.756, 10.092], [4.195, 2.248, 6.579], [9.213, 5.822, 5.994], [9.158, 5.789, 7.621], [5.226, 3.579, 12.561], [9.852, 1.128, 6.146], [4.94, 7.102, 13.979], [1.996, 2.664, 11.675], [8.248, 0.815, 6.318], [3.086, 7.684, 8.333], [8.273, 8.459, 6.299], [10.147, 2.132, 8.421], [2.322, 7.297, 11.924], [4.185, 3.384, 9.728], [3.798, 1.894, 9.138], [9.354, 0.86, 11.901], [1.976, 6.486, 13.248], [1.553, 8.752, 12.057], [9.224, 0.958, 21.267], [5.3, 9.795, 21.968], [4.135, 5.569, 15.505], [4.027, 2.652, 23.165], [5.5, 6.115, 21.655], [1.169, 9.486, 19.74], [9.547, 7.84, 20.829], [2.45, 4.073, 19.423], [5.93, 9.439, 19.863], [8.908, 4.197, 17.19], [1.953, 6.699, 17.09], [2.92, 7.678, 22.911], [5.888, 0.547, 17.739], [1.132, 4.328, 21.472], [5.394, 2.582, 21.625], [7.854, 0.915, 22.803], [0.462, 6.324, 21.455], [9.94, 0.009, 15.353], [3.245, 9.694, 18.255], [5.15, 9.087, 18.127], [2.68, 4.331, 22.774], [3.481, 9.632, 23.36], [8.922, 3.686, 20.953], [7.212, 6.931, 20.63], [0.062, 2.526, 21.732], [2.032, 0.658, 19.08], [6.099, 8.063, 22.457], [6.948, 5.903, 23.152], [3.886, 4.235, 21.129], [6.414, 4.301, 21.248], [1.696, 0.302, 14.446], [8.814, 9.436, 22.765], [1.226, 8.273, 22.002], [10.381, 2.578, 17.618], [9.421, 5.64, 19.294], [7.264, 0.7, 19.212], [5.175, 5.751, 17.198], [8.075, 7.537, 22.326], [6.978, 5.95, 15.758], [9.223, 2.585, 23.284], [0.047, 7.756, 18.287], [1.549, 2.661, 23.337], [1.65, 6.086, 23.216], [1.204, 0.669, 21.796], [4.236, 7.264, 18.346], [7.852, 4.064, 19.155], [0.091, 2.612, 15.581], [0.684, 0.72, 17.671], [10.311, 9.765, 21.203], [3.954, 7.705, 21.253], [8.127, 1.954, 15.452], [7.689, 3.898, 15.573], [6.238, 10.472, 23.542], [4.746, 2.413, 17.53], [6.844, 5.68, 18.515], [8.55, 9.603, 18.871], [6.33, 7.875, 16.925], [2.182, 7.778, 18.676], [8.452, 7.393, 19.042], [0.907, 2.388, 19.724], [7.986, 4.229, 22.65], [3.988, 4.448, 18.201], [6.517, 0.854, 21.238], [1.877, 6.164, 19.888], [6.804, 3.819, 13.243], [6.748, 2.668, 23.133], [9.378, 5.961, 22.662], [3.904, 0.856, 21.289], [4.105, 5.943, 23.174], [0.037, 5.914, 17.269], [2.779, 1.051, 22.936], [3.36, 2.199, 19.058], [8.665, 2.098, 18.609], [9.686, 1.693, 13.25], [8.946, 4.282, 13.958], [0.98, 8.831, 15.707], [1.675, 7.088, 15.065], [7.36, 7.064, 16.426], [6.051, 3.732, 16.717], [1.044, 4.2, 17.929], [6.271, 2.614, 19.437], [8.026, 4.431, 12.965], [0.855, 10.04, 15.079], [10.095, 9.4, 17.155], [0.51, 4.261, 14.12], [4.498, 5.808, 14.214], [8.626, 7.285, 16.904], [0.262, 5.711, 15.382], [3.63, 1.965, 16.126], [3.012, 1.76, 14.235]]}, "structure_after_r2SCAN": {"cell_angstrom": [10.5, 10.5, 29.0], "elements": "O O O Si O O O Si Si Si O O O O Si O O O O O O O O O O Si Si O O O Si Si O Si O O Si O O O Si Si Si O Si O O Si O O O O O O O O Si O Si O O Si Si O Si O Si Si O Si O O O Hf O O Hf O O Hf O O O Hf O O Hf Hf Hf O O Hf Hf O O O Hf Hf O O O O O O O Hf O Hf Hf Hf O O O O O O O Hf O O Hf O O Hf O Hf O O O Hf Hf O Hf O O O O O O O O Hf Hf O O O O O Mg B O O O B B Mg Mg B O O O Mg", "tags": "100111011010110110000010100110101110001000001010011100100010110000110111221221111112122221112211212222122111121212221111221121111111212112222121111111111111111111", "positions_angstrom": [[8.305, 10.286, 12.35], [8.244, 7.063, 5.457], [1.873, 1.411, 7.277], [9.786, 1.244, 14.758], [3.846, 7.951, 11.727], [2.212, 6.388, 10.526], [1.326, 9.439, 7.546], [7.512, 6.392, 11.09], [9.893, 2.726, 9.891], [7.905, 9.722, 8.753], [4.718, 2.154, 13.048], [9.821, 8.393, 6.736], [8.231, 7.817, 11.368], [1.975, 3.058, 13.172], [4.308, 3.884, 6.666], [2.449, 1.001, 11.734], [5.486, 3.517, 10.784], [9.495, 9.501, 9.082], [7.973, 9.884, 5.542], [5.726, 4.216, 5.942], [7.394, 2.097, 5.81], [3.8, 10.243, 7.771], [0.14, 0.077, 11.128], [7.485, 3.846, 7.859], [7.459, 5.978, 9.55], [7.238, 3.66, 6.246], [0.405, 1.994, 7.026], [0.665, 2.792, 10.855], [8.292, 5.28, 11.955], [1.698, 5.361, 8.013], [5.216, 7.62, 12.431], [2.68, 9.256, 8.394], [3.015, 3.613, 10.746], [1.674, 10.126, 11.276], [8.807, 1.848, 10.746], [7.784, 0.582, 7.872], [1.443, 4.853, 6.482], [3.001, 4.612, 5.972], [4.667, 4.812, 13.077], [8.394, 4.509, 5.468], [8.338, 4.94, 8.717], [3.43, 1.327, 7.666], [1.965, 6.646, 8.952], [0.536, 7.417, 9.009], [7.415, 9.212, 11.576], [4.382, 4.26, 8.27], [9.348, 4.22, 9.722], [0.031, 8.687, 8.138], [7.431, 8.528, 7.714], [2.368, 9.746, 9.881], [6.124, 8.956, 12.503], [5.99, 6.52, 11.547], [0.649, 3.451, 6.389], [0.347, 5.81, 5.679], [7.03, 9.76, 10.095], [4.195, 2.248, 6.579], [9.213, 5.822, 5.994], [9.158, 5.789, 7.621], [5.35, 3.457, 12.464], [9.852, 1.128, 6.146], [4.979, 7.027, 13.922], [2.077, 2.62, 11.633], [8.248, 0.815, 6.318], [3.086, 7.684, 8.333], [8.273, 8.459, 6.299], [10.147, 2.132, 8.421], [2.362, 7.292, 11.893], [4.238, 3.368, 9.7], [3.798, 1.894, 9.138], [9.424, 0.814, 11.834], [2.127, 6.413, 13.189], [1.522, 8.703, 12.046], [9.422, 0.614, 21.11], [5.498, 9.45, 21.811], [4.311, 5.384, 15.393], [4.224, 2.308, 23.008], [5.697, 5.771, 21.498], [1.373, 9.173, 19.588], [9.743, 7.504, 20.687], [2.655, 3.737, 19.265], [6.122, 9.101, 19.693], [9.097, 3.88, 17.072], [2.156, 6.376, 16.982], [3.118, 7.334, 22.755], [6.106, 0.22, 17.583], [1.33, 3.984, 21.315], [5.591, 2.238, 21.468], [8.051, 0.571, 22.646], [0.66, 5.98, 21.298], [10.15, -0.275, 15.234], [3.452, 9.359, 18.1], [5.36, 8.765, 17.943], [2.877, 3.987, 22.618], [3.678, 9.288, 23.203], [9.115, 3.339, 20.803], [7.406, 6.59, 20.48], [0.259, 2.182, 21.575], [2.256, 0.324, 18.902], [6.297, 7.719, 22.3], [7.146, 5.558, 22.996], [4.084, 3.891, 20.973], [6.612, 3.956, 21.091], [1.898, 0.071, 14.353], [9.012, 9.092, 22.609], [1.423, 7.929, 21.845], [10.581, 2.267, 17.518], [9.611, 5.31, 19.191], [7.464, 0.377, 19.063], [5.362, 5.424, 17.063], [8.272, 7.193, 22.17], [7.16, 5.642, 15.608], [9.42, 2.241, 23.128], [0.247, 7.426, 18.184], [1.746, 2.317, 23.18], [1.848, 5.742, 23.059], [1.402, 0.325, 21.64], [4.45, 6.947, 18.207], [8.051, 3.746, 19.003], [0.267, 2.339, 15.508], [0.876, 0.406, 17.533], [10.509, 9.421, 21.047], [4.151, 7.361, 21.097], [8.317, 1.652, 15.331], [7.873, 3.585, 15.43], [6.435, 10.128, 23.386], [4.957, 2.076, 17.385], [7.036, 5.347, 18.371], [8.786, 9.282, 18.755], [6.6, 7.577, 16.822], [2.4, 7.456, 18.55], [8.647, 7.074, 18.905], [1.12, 2.052, 19.58], [8.184, 3.884, 22.494], [4.189, 4.114, 18.054], [6.715, 0.51, 21.082], [2.093, 5.833, 19.764], [6.93, 3.639, 13.145], [6.945, 2.323, 22.976], [9.576, 5.617, 22.506], [4.101, 0.512, 21.132], [4.302, 5.599, 23.017], [0.227, 5.598, 17.152], [2.977, 0.707, 22.779], [3.575, 1.866, 18.917], [8.854, 1.77, 18.472], [9.924, 1.54, 13.188], [9.072, 4.085, 13.814], [1.239, 8.609, 15.676], [1.855, 6.859, 15.011], [7.578, 6.72, 16.305], [6.236, 3.417, 16.564], [1.248, 3.884, 17.798], [6.472, 2.271, 19.303], [8.1, 4.339, 12.882], [1.084, 9.796, 15.004], [10.323, 9.11, 17.069], [0.585, 4.063, 13.996], [4.634, 5.694, 14.103], [8.847, 6.896, 16.794], [0.416, 5.485, 15.27], [3.819, 1.65, 16.005], [3.162, 1.558, 14.097]]}, "run_times": ["melt and quench of 2 cells with the learned potential PET-MAD, 64 runs (162 atoms): 2,674 to 4,575 s each on 4 vCPUs (AMD EPYC, Intel Xeon).", "r²SCAN relaxation, 128 runs (162 atoms): 99 to 1,332 s each on 16 vCPUs (AMD EPYC, Intel Xeon).", "HSE06 single point, 4 runs (162 atoms): 365 to 832 s each on 16 vCPUs (AMD EPYC, Intel Xeon)."]}